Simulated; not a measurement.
{"formula": "ZnB12H12", "space_group": "P-1", "property": "relaxed structure and formation energy", "method": {"name": "r²SCAN+rVV10", "program": "dft", "known_error": "On molecular and organic crystals with hydrogen in our tests, none with a Hubbard U, it put 14 formation energies 0.1 eV per atom below their measured enthalpies, and made volumes 5% too small, on average. Its competing phases and elements may have used any of our builds. Put on one zero, their energies agreed within 0.13 meV per atom in nine of ten, but about one magnetic run in fifty ended in another state."}, "notes": ["The hull is built from a list of measured and predicted phases of these elements, in the same method. Most of those were relaxed by a learned potential and then loosely by DFT, which in a few left the potential's cell as it was.", "The formation energy leaves out zero-point energy, which matters with so much hydrogen.", "A label such as B1 counts that element's sites, in the structure's order.", "The formation energy is relative to hcp Zn, α-rhombohedral B and H₂ molecules.", "The gap in r²SCAN+rVV10 is typically 20 to 30% too narrow, by our tests."], "caution": "Some of these results are doubtful; see the notes after them.", "structure": {"cell": {"a": 6.598, "b": 6.522, "c": 11.512, "alpha": 78.94, "beta": 80.42, "gamma": 69.12}, "sites": [["Zn", "2i", 0.2036, 0.1856, 0.2366], ["B", "2i", 0.063, 0.9649, 0.705], ["B", "2i", 0.0723, 0.8142, 0.8542], ["B", "2i", 0.1468, 0.0563, 0.8183], ["B", "2i", 0.1614, 0.6654, 0.7276], ["B", "2i", 0.288, 0.0569, 0.6697], ["B", "2i", 0.2909, 0.8151, 0.6138], ["B", "2i", 0.3028, 0.8134, 0.9111], ["B", "2i", 0.3053, 0.5718, 0.8552], ["B", "2i", 0.4696, 0.3364, 0.1801], ["B", "2i", 0.4785, 0.186, 0.3292], ["B", "2i", 0.4323, 0.963, 0.7972], ["B", "2i", 0.5528, 0.4279, 0.2935], ["H", "2i", 0.0416, 0.2229, 0.8571], ["H", "2i", 0.0934, 0.1865, 0.081], ["H", "2i", 0.1095, 0.9292, 0.3351], ["H", "2i", 0.0577, 0.561, 0.7032], ["H", "2i", 0.2969, 0.442, 0.1399], ["H", "2i", 0.2841, 0.224, 0.6059], ["H", "2i", 0.3122, 0.1863, 0.3933], ["H", "2i", 0.2856, 0.814, 0.5114], ["H", "2i", 0.4472, 0.5939, 0.3328], ["H", "2i", 0.3093, 0.8127, 0.0135], ["H", "2i", 0.3081, 0.4051, 0.919], ["H", "2i", 0.4643, 0.9325, 0.178]], "relaxed_in": "r²SCAN+rVV10", "before_relaxation": {"source": "a guess, made by putting other elements into another crystal's structure, and relaxing or resizing it with learned potentials", "space_group": "P-1", "cell": {"a": 6.612, "b": 7.227, "c": 11.472, "alpha": 85.91, "beta": 81.89, "gamma": 63.14}, "sites": [["Zn", "2i", 0.1639, 0.1716, 0.2494], ["B", "2i", 0.0822, 0.9638, 0.7032], ["B", "2i", 0.1163, 0.8293, 0.8426], ["B", "2i", 0.1574, 0.0561, 0.8212], ["B", "2i", 0.2198, 0.6846, 0.708], ["B", "2i", 0.2919, 0.0506, 0.6723], ["B", "2i", 0.3252, 0.821, 0.602], ["B", "2i", 0.3478, 0.8326, 0.8988], ["B", "2i", 0.381, 0.6027, 0.8289], ["B", "2i", 0.409, 0.3104, 0.2022], ["B", "2i", 0.4432, 0.1759, 0.3416], ["B", "2i", 0.4535, 0.9687, 0.7928], ["B", "2i", 0.4843, 0.4023, 0.3203], ["H", "2i", 0.0317, 0.2133, 0.8697], ["H", "2i", 0.05, 0.1678, 0.0949], ["H", "2i", 0.1068, 0.9414, 0.3293], ["H", "2i", 0.1235, 0.5881, 0.6793], ["H", "2i", 0.2193, 0.4044, 0.1703], ["H", "2i", 0.2646, 0.2048, 0.6185], ["H", "2i", 0.2773, 0.1776, 0.404], ["H", "2i", 0.3137, 0.8172, 0.5001], ["H", "2i", 0.3577, 0.5595, 0.3691], ["H", "2i", 0.3595, 0.8362, 0.0006], ["H", "2i", 0.4069, 0.4496, 0.8832], ["H", "2i", 0.4518, 0.9337, 0.1785]]}}, "values": {"formation_energy_eV_per_atom": -0.169, "energy_above_hull_meV_per_atom": 0, "cohesive_energy_eV_per_atom": 4.38, "band_gap_eV": 4.74, "gap_is_direct": false, "least_direct_gap_eV": 4.77, "density_g_per_cm3": 1.52, "volume_Å3_per_atom": 9.03, "magnetic_order": "none", "dimensions_of_bonding": 1, "is_polar": false, "nearest_neighbours_Å": {"B–H": 1.19, "Zn–H": 2.04}, "neighbours": {"Zn": "6 H (2 at 2.04, 3 at 2.05 and 1 at 2.06 Å) and 6 B (2 at 2.24, 3 at 2.25 and 1 at 2.26 Å)", "B1, B2, B4, B9, B10 and B11": "1 H at 1.22 Å, 5 B at 1.75 to 1.81 Å and 1 Zn at 2.24 to 2.26 Å", "B3, B5, B6, B7, B8 and B12": "1 H at 1.19 Å and 5 B at 1.75 to 1.81 Å", "H1, H6, H8, H9, H10 and H11": "1 B at 1.19 Å", "H2, H3, H4, H5, H7 and H12": "1 B at 1.22 Å and 1 Zn at 2.04 to 2.06 Å"}, "lowest_mixture_of_other_formulas": [{"formula": "B14H16", "space_group": "C2/c", "share_of_atoms": 0.9, "formation_energy_eV_per_atom": -0.097, "structure_is_by_analogy": true}, {"formula": "B", "share_of_atoms": 0.06}, {"formula": "Zn", "share_of_atoms": 0.04}], "energy_above_that_mixture_meV_per_atom": -82}, "notes_on_the_results": {"notes": ["DFT reaches this structure both by itself and after a learned potential has taken the relaxation's first steps. No distortion of lower symmetry was looked for, except any that an order of spins or orbitals brings, so the crystal may be unstable against one.", "The crystal's relaxation moved far from the starting structure.", "The strongest bonds, judged by their lengths, form chains, and the shortest contact between those is H–H at 2.37 Å. Between atoms other than H it is B–B at 3.91 Å.", "No moments survive from a start with parallel spins.", "The band gap is indirect, from a point near k = (0.28, 0.03, 0.29) to a point near k = (0.01, 0.38, 0.13). The least direct gap lies at a point near k = (0, 0.21, 0.16). Here k is in the reciprocal axes of the conventional cell."]}, "run_times": {"relaxation_and_ground_state": ["The learned potential PET-MAD, first guess at the structure, which DFT may not use (50 atoms): 21 s on 4 vCPUs (AMD EPYC).", "r²SCAN+rVV10 single point, 2 runs (50 atoms, 24 k-points, spin-polarised): 17 to 20 s each on 16 vCPUs (Intel Xeon).", "r²SCAN+rVV10 relaxation, 5 runs (50 atoms): from 9 s (18 k-points, 7 steps) to 23 s (24 k-points, 2 steps) on 16 vCPUs, summing to 76 s.", "r²SCAN+rVV10 single point with band energies, 3 runs (50 atoms, 24 k-points): from 9 s (bands at 40 k-points) to 18 s (bands at 114 k-points) on 16 vCPUs, summing to 36 s.", "Together these used 41 vCPU-minutes."]}}